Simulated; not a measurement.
{"formula": "Y4Ni3Ga16", "space_group": "P4/mmm", "property": "relaxed structure and formation energy", "method": {"name": "r²SCAN", "program": "dft", "known_error": "On alloys and other crystals with few anions or none in our tests, it missed measured formation enthalpies by 0.05 eV per atom and volumes by 1.5% on average. Its competing phases and elements may have used any of our builds. Put on one zero, their energies agreed within 0.13 meV per atom in nine of ten, but about one magnetic run in fifty ended in another state."}, "notes": ["A learned potential took the relaxation's first steps, and DFT finished it. No distortion of lower symmetry was looked for, except any that an order of spins or orbitals brings, so the crystal may be unstable against one.", "The hull is built from a list of measured and predicted phases of these elements, in the same method. Most of those were relaxed by a learned potential and then loosely by DFT, which in a few left the potential's cell as it was.", "In our tests the cohesive energies of 22 transition metals missed by 0.4 eV per atom on average, and a compound carries its elements' errors in proportion.", "The states at the Fermi level are averaged over about 0.1 eV.", "A label such as Ni1 counts that element's sites, in the structure's order.", "The formation energy is relative to hcp Y (ferromagnetic in r²SCAN, unlike the real metal; the moments lower that metal by about 40 meV per Y atom), ferromagnetic fcc Ni and α-Ga.", "Our list of phases has no other structure of this formula, so none was compared."], "values": {"formation_energy_eV_per_atom": -0.541, "energy_above_hull_meV_per_atom": 17, "cohesive_energy_eV_per_atom": 3.84, "band_gap_eV": 0.0, "states_at_fermi_level_per_eV_per_atom": 0.3, "unenhanced_sommerfeld_coefficient_mJ_per_K2_per_mol_of_atoms": 0.7, "density_g_per_cm3": 6.88, "volume_Å3_per_atom": 17.28, "magnetic_order": "none", "dimensions_of_bonding": 3, "is_polar": false, "nearest_neighbours_Å": {"Ni–Ga": 2.41, "Ga–Ga": 2.57, "Y–Ga": 2.98}, "neighbours": {"Y": "12 Ga (4 at 2.98, 6 at 3.01 and 2 at 3.03 Å)", "Ni1": "6 Ga (4 at 2.41 and 2 at 2.48 Å) [octahedron]", "Ni2": "8 Ga at 2.49 Å [cube]", "Ga1 and Ga3": "1 Ni at 2.41 to 2.48 Å, 4 Ga at 2.61 to 2.85 Å and 4 Y at 3.01 to 3.03 Å", "Ga2": "8 Ga (4 at 2.85 and 4 at 2.91 Å) and 4 Y at 3.01 Å [cuboctahedron]", "Ga4": "2 Ni at 2.49 Å, 7 Ga at 2.57 to 3.06 Å and 2 Y at 2.98 Å"}, "shortest_distances_of_other_pairs_Å": {"Y–Ni": 3.36}, "lowest_mixture_of_other_formulas": [{"formula": "Y3NiGa10", "space_group": "Pmmm", "share_of_atoms": 0.812, "formation_energy_eV_per_atom": -0.592, "structure_is_by_analogy": true}, {"formula": "Ni2Ga3", "space_group": "P-3m1", "share_of_atoms": 0.159, "formation_energy_eV_per_atom": -0.426, "structure_is_from": "the Materials Project"}, {"formula": "Ni3Ga7", "space_group": "R-3m", "share_of_atoms": 0.029, "formation_energy_eV_per_atom": -0.337, "structure_is_from": "our own calculations"}], "energy_above_that_mixture_meV_per_atom": 17}, "structure": {"cell": {"a": 6.024, "c": 10.949}, "sites": [["Y", "4i", 0, 0.5, 0.1928], ["Ni", "1a", 0, 0, 0], ["Ni", "2e", 0, 0.5, 0.5], ["Ga", "2g", 0, 0, 0.2263], ["Ga", "2h", 0.5, 0.5, 0.1985], ["Ga", "4j", 0.283, 0.283, 0], ["Ga", "8r", 0.2539, 0.2539, 0.3828]], "relaxed_in": "r²SCAN", "before_relaxation": {"source": "a calculated one from the Alexandria database", "space_group": "P4/mmm", "cell": {"a": 6.104, "c": 11.014}, "sites": [["Y", "4i", 0, 0.5, 0.1928], ["Ni", "1a", 0, 0, 0], ["Ni", "2e", 0, 0.5, 0.5], ["Ga", "2g", 0, 0, 0.2255], ["Ga", "2h", 0.5, 0.5, 0.1994], ["Ga", "4j", 0.2824, 0.2824, 0], ["Ga", "8r", 0.2542, 0.2542, 0.3815]]}}, "notes_on_the_results": {"notes": ["The relaxed crystal is itself among the listed phases, one built by analogy with a form of Y₄Co₃Ga₁₆.", "No lower state came from starting with parallel or opposed spins."]}, "run_times": {"relaxation_and_ground_state": ["The learned potential PET-OMat, first guess at the structure, which DFT may not use (23 atoms): 9 s on 4 vCPUs (AMD EPYC).", "r²SCAN single point, 3 runs (23 atoms): from 16 s (96 k-points, light settings) to 41 s (36 k-points, spin-polarised) on 4 vCPUs (Intel Xeon), summing to 74 s.", "r²SCAN single point, 9 runs: from 11 s (23 atoms, 96 k-points, spin-polarised, light settings) to 81 s (46 atoms, 50 k-points, spin-polarised, light settings) on 16 vCPUs (Intel Xeon), summing to 5.9 min.", "r²SCAN relaxation, 2 runs (23 atoms): 15 s (100 k-points, 5 steps) and 26 s (216 k-points, 4 steps) on 16 vCPUs (Intel Xeon).", "r²SCAN single point with band energies (23 atoms, 128 k-points, bands at 65 k-points): 32 s on 16 vCPUs (Intel Xeon).", "Together these used 2.0 vCPU-hours."]}}